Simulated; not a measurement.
{"formula": "Sr2Rh12As7", "space_group": "P-6", "property": "electric field gradients and quadrupole couplings", "method": {"name": "r²SCAN", "program": "dft", "known_error": "In our tests on 74 crystals, 83 quadrupole couplings of various elements lay typically 10% from the measured ones, and within 25% four times in five, though small ones can be far off."}, "notes": ["The gradients are for atoms at rest. Vzz is the tensor's principal value of largest size. A coupling is the size of eQVzz/h, for the isotope's tabulated quadrupole moment Q (Stone, IAEA, INDC(NDS)-0833, 2021). A site's number counts its element's sites in the structure's order."], "caution": "Some of these results are doubtful; see the notes after them.", "structure": {"cell": {"a": 9.988, "c": 3.91}, "sites": [["Sr", "1a", 0, 0, 0], ["Sr", "1d", "1/3", "2/3", 0.5], ["Rh", "3j", 0.1075, 0.3935, 0], ["Rh", "3j", 0.3961, 0.2157, 0], ["Rh", "3k", 0.0506, 0.7745, 0.5], ["Rh", "3k", 0.5248, 0.0792, 0.5], ["As", "1e", "2/3", "1/3", 0], ["As", "3j", 0.0694, 0.6211, 0], ["As", "3k", 0.266, 0.0437, 0.5]], "relaxed_in": "r²SCAN", "starting_structure": "a calculated one from the Alexandria database"}, "values": {"sites": {"Sr1": {"Vzz_1e21_V_per_m2": 1.95, "asymmetry": 0.0, "isotope": "87Sr", "quadrupole_coupling_size_MHz": 14.4, "highest_NQR_line_MHz": 2.39}, "Sr2": {"Vzz_1e21_V_per_m2": 0.93, "asymmetry": 0.0, "isotope": "87Sr", "quadrupole_coupling_size_MHz": 6.86, "highest_NQR_line_MHz": 1.14}, "Rh1": {"Vzz_1e21_V_per_m2": -3.99, "asymmetry": 0.45}, "Rh2": {"Vzz_1e21_V_per_m2": -2.9, "asymmetry": 0.92}, "Rh3": {"Vzz_1e21_V_per_m2": -3.95, "asymmetry": 0.32}, "Rh4": {"Vzz_1e21_V_per_m2": 1.8, "asymmetry": 0.46}, "As1": {"Vzz_1e21_V_per_m2": 13.6, "asymmetry": 0.0, "Vzz_axis": "along c", "isotope": "75As", "quadrupole_coupling_size_MHz": 102, "highest_NQR_line_MHz": 51.0}, "As2": {"Vzz_1e21_V_per_m2": -4.28, "asymmetry": 0.8, "Vzz_axis": "at right angles to c", "isotope": "75As", "quadrupole_coupling_size_MHz": 32.2, "highest_NQR_line_MHz": 17.7}, "As3": {"Vzz_1e21_V_per_m2": -4.14, "asymmetry": 0.01, "Vzz_axis": "at right angles to c", "isotope": "75As", "quadrupole_coupling_size_MHz": 31.2, "highest_NQR_line_MHz": 15.6}}}, "ground_state": {"method": "r²SCAN", "program": "dft", "energy_above_hull_meV_per_atom": 6, "magnetic_order": "none"}, "notes_on_the_results": {"notes": ["By Löwdin's projections, As1's p orbital along the axis of Vzz holds 1.11 electrons, and the two across it 1.15 each on average; As2's p orbital along the axis of Vzz holds 1.18 electrons, and the two across it 1.14 each on average; As3's p orbital along the axis of Vzz holds 1.19 electrons, and the two across it 1.15 each on average. These counts move charge from anions to cations, so they compare only between sites with like neighbours, and to about 0.03 electron. In our tests an imbalance of under 0.2 electron followed the gradient poorly.", "At Sr1, Sr2, Rh1, Rh2, Rh3 and Rh4, a coarser mesh of k-points may change the gradient by up to a quarter, or by 0.04 × 10²¹ V/m² where it is small.", "Where the asymmetry is near 1, Vzz's sign and axis say little.", "The remaining notes are on the crystal's structure and ground state.", "The crystal lies 6 meV per atom above another structure of this formula, one built by analogy with a form of Dy₂Rh₁₂As₇, in space group P-3."]}, "run_times": {"this_property": ["r²SCAN single point with electric field gradients, 2 runs (21 atoms): 48 s (325 k-points) and 77 s (784 k-points) on 16 vCPUs (Intel Xeon).", "r²SCAN single point (21 atoms, 325 k-points): 66 s on 16 vCPUs (Intel Xeon).", "Together these used 51 vCPU-minutes."]}}